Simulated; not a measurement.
{"formula": "Mg2FeO3", "space_group": "P-1", "property": "magnetic ordering temperature, exchange couplings and magnons", "method": {"name": "r²SCAN linear response, with a classical Monte Carlo", "program": "The DFT code and UppASD 6.0.2"}, "notes": ["The spins are turned slightly, with all the electrons free to relax, and the energy is mapped on E = −Σ J e·e over pairs of unit vectors, so a positive J favours parallel spins.", "The magnons are from linear spin-wave theory without anisotropy.", "The response leaves out the U with which the crystal was relaxed.", "The Curie–Weiss temperature is much rougher than an ordering temperature, and can have the wrong sign where couplings compete.", "A coupling's neighbours are the number of such pairs that an atom of its first site has, on average.", "With the same couplings, quantum spins S would have mean-field and Curie–Weiss temperatures (S + 1)/S times as large as these classical ones.", "An element's sites are numbered as they come in the structure.", "The remaining notes are on the crystal's structure and ground state.", "The crystal's structure is within 0.1 Å of space group C2/m.", "In our tests on oxides, the gap in r²SCAN with a U missed measured ones by 0.5 eV on average, and was about as often too wide as too narrow.", "r²SCAN+U can choose the wrong magnetic order, or give one to a crystal that really has none.", "With a U, an order of the d orbitals can distort a crystal far more than it really does."], "caution": "Some of these results are doubtful; see the notes after them.", "structure": {"cell": {"a": 2.999, "b": 4.249, "c": 5.18, "alpha": 113.65, "beta": 105.72, "gamma": 90.46}, "sites": [["Mg", "2i", 0.3363, 0.3319, 0.667], ["Fe", "1a", 0, 0, 0], ["O", "1c", 0, 0.5, 0], ["O", "2i", 0.3177, 0.8247, 0.6531]], "relaxed_in": "r²SCAN+U (U = 2.5 eV on Fe)", "starting_structure": "a calculated one from the Open Quantum Materials Database"}, "values": {"neel_temperature_K": 159, "mean_field_temperature_K": 323, "curie_weiss_temperature_K": 37, "model_keeps_the_order": true, "magnon_bandwidth_meV": 66, "fastest_magnon_speed_km_per_s": 13, "slowest_magnon_speed_km_per_s": 1.3, "mean_spins_with_what_they_induce_μB": {"Fe": 3.96}, "chief_couplings": [{"pair": "Fe–Fe", "distance_Å": 3.0, "neighbours": 2, "spins": "parallel", "J_meV": 23.1}, {"pair": "Fe–Fe", "distance_Å": 4.25, "neighbours": 2, "spins": "opposed", "J_meV": -17.4}, {"pair": "Fe–Fe", "distance_Å": 5.18, "neighbours": 2, "spins": "opposed", "J_meV": -0.5}, {"pair": "Fe–Fe", "distance_Å": 5.18, "neighbours": 2, "spins": "opposed", "J_meV": 0.1}, {"pair": "Fe–Fe", "distance_Å": 5.22, "neighbours": 2, "spins": "opposed", "J_meV": -0.29}, {"pair": "Fe–Fe", "distance_Å": 5.22, "neighbours": 2, "spins": "parallel", "J_meV": 0.12}, {"pair": "Fe–Fe", "distance_Å": 5.22, "neighbours": 2, "spins": "opposed", "J_meV": 0.0}]}, "ground_state": {"method": "r²SCAN+U", "program": "dft", "energy_above_hull_meV_per_atom": 16, "magnetic_order": "antiferromagnetic"}, "notes_on_the_results": {"notes": ["In this calculation it is an insulator. The moment on O2 (0.11 μB) counts as induced, and not as a spin. Induced moments are by Hirshfeld's partitioning.", "All of one atom's couplings add up to: Fe +83.4 meV. In such a sum each counts as positive where it favours this order. The model fades them out between 7 and 14 Å, and each sum is of the faded ones, though the chief couplings are given whole. In the model, parallel spins lie 37 meV per spin above this order, with the structure held.", "In the model this order is stable against every small turn, so no spiral, canting or other order lies lower.", "In one direction its order has next to no stiffness, since its layers or chains are hardly coupled or since couplings cancel, and a lone layer or chain of such spins never quite orders. So the Monte Carlo's figure is only an estimate: the temperature at which the order spreads across the finite sample that was simulated, or across one of its layers. Whether and where the real crystal orders would depend on its anisotropy and on quantum fluctuations, which are left out.", "The response is on a k-mesh of 280 points, with a smearing of 0.05 eV.", "For Cr, Mn, Fe and Ni, r²SCAN's couplings are usually too strong (judging by Alaei et al., arXiv:2504.15764). Classical spins order too low, which partly hides that in the temperature.", "The remaining notes are on the crystal's structure and ground state.", "The crystal's relaxation began in space group Immm with 6 atoms in the primitive cell, and didn't keep that symmetry.", "The lowest calculated mixture of competing phases rests on the fitted energy of Fe, with which that metal's compounds are usually off by 0.1 eV for each of its atoms, and seldom by over 0.3. Alloys and other metal-rich compounds of Fe are left out in r²SCAN+U, and one of them might lower the mixture."]}, "run_times": {"this_property": ["r²SCAN single point (12 atoms, 135 k-points, spin-polarised, light settings): 12 s on 16 vCPUs (Intel Xeon).", "r²SCAN single point with exchange couplings (12 atoms, 280 k-points, spin-polarised): 7.9 min on 16 vCPUs (Intel Xeon).", "UppASD, classical Heisenberg Monte Carlo temperature scan with the model's ground state and spin waves (2 spins and 204 couplings per cell, supercells of some thousands of spins): 2.0 min on 2 vCPUs (AMD EPYC).", "Together these used 2.2 vCPU-hours."]}}